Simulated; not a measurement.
{"formula": "Sr4Sb2O", "space_group": "I4/mmm", "property": "relaxed structure and formation energy", "method": {"name": "r²SCAN+rVV10", "program": "dft", "known_error": "On compounds with a large volume per atom in our tests, it missed measured formation enthalpies by 0.06 eV per atom and volumes by 1.7% on average. Its competing phases and elements may have used one too. Put on one zero, their energies agreed within 0.13 meV per atom in nine of ten, but about one magnetic run in fifty ended in another state."}, "notes": ["The values with spin–orbit coupling rest on a further run, with no atom moved. All the others leave it out.", "The hull is built from a list of measured and predicted phases of these elements, in the same method. Most of those were relaxed by a learned potential and then loosely by DFT, which in a few left the potential's cell as it was.", "A label such as Sr1 counts that element's sites, in the structure's order.", "The formation energy is relative to fcc Sr (ferromagnetic in r²SCAN+rVV10, unlike the real metal; the moments lower it by about 8 meV per atom), rhombohedral Sb and O₂ molecules.", "The relaxed crystal is itself among the listed phases, one from the Materials Project.", "The gap in r²SCAN+rVV10 is typically 20 to 30% too narrow, by our tests.", "With spin–orbit coupling a gap in r²SCAN+rVV10 is usually too narrow, so it needn't be nearer the real one than the gap without."], "values": {"formation_energy_eV_per_atom": -1.845, "energy_above_hull_meV_per_atom": 0, "cohesive_energy_eV_per_atom": 4.16, "band_gap_eV": 1.29, "gap_is_direct": false, "least_direct_gap_eV": 1.42, "density_g_per_cm3": 4.79, "volume_Å3_per_atom": 30.21, "magnetic_order": "none", "formation_energy_with_spin_orbit_eV_per_atom": -1.845, "band_gap_with_spin_orbit_eV": 1.12, "least_direct_gap_with_spin_orbit_eV": 1.24, "dimensions_of_bonding": 3, "is_polar": false, "nearest_neighbours_Å": {"Sr–O": 2.48, "Sr–Sb": 3.34}, "neighbours": {"Sr1": "2 O at 2.48 Å (180° apart) and 4 Sb at 3.43 Å", "Sr2": "1 O at 2.89 Å and 5 Sb (1 at 3.34 and 4 at 3.54 Å)", "Sb": "9 Sr (1 at 3.34, 4 at 3.43 and 4 at 3.54 Å)", "O": "6 Sr (4 at 2.48 and 2 at 2.89 Å) [OSr₆ octahedron, uneven bonds]"}, "shortest_distances_of_other_pairs_Å": {"Sr–Sr": 3.5}, "lowest_mixture_of_other_formulas": [{"formula": "Sr3Sb2", "space_group": "Pnma", "share_of_atoms": 0.714, "formation_energy_eV_per_atom": -1.257, "structure_is_by_analogy": true}, {"formula": "SrO", "space_group": "Fm-3m", "share_of_atoms": 0.286, "formation_energy_eV_per_atom": -3.043, "structure_is_from": "the Materials Project"}], "energy_above_that_mixture_meV_per_atom": -78}, "structure": {"cell": {"a": 4.957, "c": 17.214}, "sites": [["Sr", "4c", 0, 0.5, 0], ["Sr", "4e", 0, 0, 0.1682], ["Sb", "4e", 0, 0, 0.362], ["O", "2a", 0, 0, 0]], "relaxed_in": "r²SCAN+rVV10", "before_relaxation": {"source": "a guess, made by putting other elements into another crystal's structure, and relaxing or resizing it with learned potentials", "space_group": "I4mm", "cell": {"a": 4.965, "c": 17.382}, "sites": [["Sr", "2a", 0, 0, 0], ["Sr", "2a", 0, 0, 0.3377], ["Sr", "4b", 0, 0.5, 0.1643], ["Sb", "2a", 0, 0, 0.527], ["Sb", "2a", 0, 0, 0.8032], ["O", "2a", 0, 0, 0.1562]]}}, "notes_on_the_results": {"notes": ["DFT reaches this structure both by itself and after a learned potential has taken the relaxation's first steps. No distortion of lower symmetry was looked for, except any that an order of spins or orbitals brings, so the crystal may be unstable against one.", "The crystal's relaxation began in space group I4mm with 7 atoms in the primitive cell, and ended within 0.03 Å of the higher symmetry of space group I4/mmm.", "Another structure of this formula, one built by analogy with a form of Sr₄Bi₂O, in space group I4mm, is level with the crystal, and has nearly the same volume.", "No moments survive from a start with parallel spins.", "The band gap is indirect, from Γ to the zone-boundary point k = (0, 0, 1). The least direct gap lies at the zone-boundary point k = (0, 0, 1). Here k is in the reciprocal axes of the conventional cell."]}, "run_times": {"relaxation_and_ground_state": ["The learned potential PET-MAD, first guess at the structure, which DFT may not use (7 atoms): 12 s on 4 vCPUs (AMD EPYC).", "r²SCAN+rVV10 single point, 3 runs (7 atoms): from 7 s (32 k-points) to 12 s (75 k-points, spin-polarised) on 4 vCPUs (AMD EPYC), summing to 31 s.", "r²SCAN+rVV10 relaxation, 4 runs (7 atoms): from 11 s (32 k-points, 3 steps) to 28 s (75 k-points, 10 steps) on 4 vCPUs (AMD EPYC), summing to 73 s.", "r²SCAN+rVV10 relaxation (7 atoms, 243 k-points, 4 steps): 10 s on 16 vCPUs (AMD EPYC).", "r²SCAN+rVV10 single point with band energies, 4 runs (7 atoms, 75 k-points): from 7 s (bands at 6 k-points) to 17 s (bands at 50 k-points) on 4 vCPUs (AMD EPYC), summing to 41 s.", "r²SCAN+rVV10+SOC single point with band energies (7 atoms, 32 k-points, bands at 9 k-points): 19 s on 4 vCPUs (AMD EPYC).", "r²SCAN+rVV10+SOC single point with band energies (7 atoms, 32 k-points, with a search for the band edges over many further k-points): 10 s on 16 vCPUs (AMD EPYC).", "Together these used 17 vCPU-minutes."]}}